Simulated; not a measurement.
{"formula": "C14H9F3N4O", "space_group": "P-1", "property": "orbital make-up of the electronic states", "method": {"name": "r²SCAN+rVV10, with Löwdin's projections of the states", "program": "our DFT code", "known_error": "In our tests on 61 crystals, our DFT code and VASP agreed within 0.05 eV on a centre and 1 point on a share nine times in ten, but another choice of orbitals often changes a share by 10 to 60% of itself, and typically moves a centre by 0.1 eV, or by 0.3 for an early metal's d and 0.7 for a metal's p."}, "notes": ["Our DFT code projects the states on free atoms' orbitals, made orthogonal by Löwdin's method, and our own script averages over energy, so counts and shares are approximate.", "A shell's centre is the mean energy of the middle 80% of its filled states, over all its element's atoms, and its marks are the means around their 10% and 90% points. Its count includes its share of the bonds, so a formally empty shell has one too.", "Energies are from the valence-band top, and states are counted down to −12 eV. A shell may have gaps between its marks, so its centre is a mean and needn't be a level. Weight in a distant band can pull a mark far out, and the centre too.", "The shares of the highest filled and the lowest empty state are means over any states that are degenerate with them. Those within 0.3 eV can differ, since a flatter band nearby can outweigh that state.", "The rest of the states lies in shells that aren't named, such as most elements' outer s, or in no orbital, as between the atoms.", "The remaining notes are on the crystal's structure and ground state.", "In a crystal of molecules, the gap in r²SCAN+rVV10 was typically 35 to 45% narrower than by G₀W₀ in our tests."], "caution": "Some of these results are doubtful; see the notes after them.", "values": {"filled_shells": {"C 2p": {"electrons_per_atom": 2.6, "centre_eV": -5.24, "lower_mark_eV": -9.9, "upper_mark_eV": -1.4}, "H 1s": {"electrons_per_atom": 0.7, "centre_eV": -6.24, "lower_mark_eV": -10.0, "upper_mark_eV": -3.2}, "O 2p": {"electrons_per_atom": 4.7, "centre_eV": -3.29, "lower_mark_eV": -6.9, "upper_mark_eV": -0.7}, "N 2p": {"electrons_per_atom": 3.1, "centre_eV": -5.15, "lower_mark_eV": -10.0, "upper_mark_eV": -1.2}, "F 2p": {"electrons_per_atom": 5.1, "centre_eV": -6.61, "lower_mark_eV": -10.2, "upper_mark_eV": -4.8}}, "shares_within_0.3_eV_of_the_valence_band_top_percent": {"C 2p": 56, "N 2p": 31, "O 2p": 11, "the rest": 1}, "shares_within_0.3_eV_of_the_conduction_band_bottom_percent": {"C 2p": 53, "N 2p": 42, "O 2p": 1, "the rest": 4}, "shares_of_the_highest_filled_state_percent": {"C 2p": 52, "N 2p": 34, "O 2p": 12, "the rest": 1}, "shares_of_the_lowest_empty_state_percent": {"C 2p": 52, "N 2p": 43, "O 2p": 1, "the rest": 4}}, "structure": {"cell": {"a": 7.601, "b": 7.88, "c": 10.44, "alpha": 86.35, "beta": 76.98, "gamma": 86.1}, "sites": [["C", "2i", 0.0543, 0.2213, 0.418], ["C", "2i", 0.0675, 0.4946, 0.7163], ["C", "2i", 0.1041, 0.5014, 0.3123], ["C", "2i", 0.1166, 0.7729, 0.6096], ["C", "2i", 0.1166, 0.2711, 0.0414], ["C", "2i", 0.1233, 0.1142, 0.1022], ["C", "2i", 0.1642, 0.3572, 0.3788], ["C", "2i", 0.1766, 0.6311, 0.6776], ["C", "2i", 0.218, 0.6466, 0.278], ["C", "2i", 0.2733, 0.371, 0.0142], ["C", "2i", 0.2878, 0.0543, 0.136], ["C", "2i", 0.3802, 0.6699, 0.3177], ["C", "2i", 0.4285, 0.8302, 0.27], ["C", "2i", 0.4217, 0.0786, 0.6995], ["H", "2i", -0.0062, 0.3267, 0.0158], ["H", "2i", 0.008, 0.036, 0.1273], ["H", "2i", 0.1026, 0.1114, 0.4707], ["H", "2i", 0.1139, 0.3839, 0.769], ["H", "2i", 0.2028, 0.8786, 0.5787], ["H", "2i", 0.2972, 0.3507, 0.4008], ["H", "2i", 0.3068, 0.6287, 0.704], ["H", "2i", 0.4493, 0.5863, 0.3782], ["H", "2i", 0.4617, 0.6389, 0.9606], ["O", "2i", 0.281, 0.5179, 0.962], ["N", "2i", 0.1715, 0.7839, 0.2089], ["N", "2i", 0.2999, 0.8954, 0.2042], ["N", "2i", 0.4228, 0.2927, 0.0509], ["N", "2i", 0.4334, 0.1392, 0.1103], ["F", "2i", 0.2842, 0.0492, 0.8026], ["F", "2i", 0.3499, 0.1746, 0.6102], ["F", "2i", 0.4798, 0.9284, 0.6453]], "relaxed_in": "r²SCAN+rVV10", "starting_structure": "a measured one from the Crystallography Open Database"}, "ground_state": {"method": "r²SCAN+rVV10", "program": "our DFT code", "energy_above_hull_meV_per_atom": 329, "magnetic_order": "none"}, "notes_on_the_results": {"notes": ["What a shell has below the lowest energy that is counted, as in the 2s bands of N, O and F, is left out, so its count can be short. That limit may run through a band here, so the marks and centres of F 2p may depend on it.", "The remaining notes are on the crystal's structure and ground state.", "Its volume ends 8% smaller and its cell's c ends 7% shorter than in the measured structure from which it began. The calculation leaves out thermal and zero-point expansion."]}, "run_times": {"this_property": ["Our DFT code, r²SCAN+rVV10 single point with density of states (62 atoms, 48 k-points, 336-point k-mesh for the density of states): 1.8 min on 16 vCPUs (AMD EPYC)."]}}